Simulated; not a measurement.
{"material": "amorphous In₇₉Sn₁₁Al₁₀ oxide", "family": "amorphous oxide semiconductors", "design": {"base": "In", "second": "Sn", "second_percent": 11, "third": "Al", "third_percent": 10, "fourth": null, "fourth_percent": 0}, "nominal_atomic_percent": {"Al": 3.91, "In": 30.92, "O": 60.86, "Sn": 4.31}, "method": "One cell of this glass, which learned potentials quenched from the melt and DFT then relaxed. One cell's values scatter about the glass's. Springs kept the hot anions from pairing. So fast a quench leaves more disorder than a real glass has, and the composition may really crystallise or unmix. VASP then calculated the cells in r²SCAN+rVV10 at one k-point, without spin. A cell counts as relaxed if no force is over 0.15 eV/Å. A learned potential proposes how the ions follow a strain or a field, and directions in which it slides are pinned. That can leave one cell's modulus a fifth too high. The moduli are Voigt's averages, an upper bound. Neighbours are counted within 1.32 times the cation's usual distance to its three nearest anions, and their means are over the cations. The mean bond length averages each kind of bond's median. The formation energy is from the elements' crystals and molecules, whose runs had their own cutoff and k-meshes, with no correction. The electrons' responses are plain r²SCAN's. ε∞ is from our DFT code, by perturbation theory on a 3×3×3 mesh, with the cells as VASP had relaxed them. The ions' part of κ is VASP's, with Born charges from a finite field at one k-point. The spectrum is VASP's, of independent electrons on a 3×3×3 mesh, with the empty bands raised by HSE06's shift. Tauc's line is fitted where α is 30,000 to 200,000 per cm, and no gap is given where it ends well below the cells' lowest transitions. The index is at 633 nm, from our DFT code's ε∞, with that spectrum's dispersion.", "check_against_measurements": {"summary": "Against measurements on dense films and bulk glasses of oxides and oxynitrides, this method's mean error, and its root-mean-square error in a change, were: density 1% low and 5% (45 cases); Young's modulus 18% low and 21% (29 cases); index 1% high and 3% (34 cases); dielectric constant κ 3% low and 37% (76 cases); Tauc gap 13% low and 23% (31 cases, and 1 with no value). Over amorphous materials of all sorts, they were 1% high and 2% for 50 bond lengths, and 1% high and 13% for 53 coordination numbers. No formation energy or thermal conductivity was compared. Those cases had ε∞ from VASP's finite field at one k-point, so the index and κ with our DFT code's ε∞ haven't been compared with measurements.", "properties": {"density": {"bar": "met", "least_change_taken_as_resolved": "12%"}, "Young's modulus": {"bar": "missed, with an error in a change of 21% (23% among films), against a bar of 11% and 64% for predicting no change", "least_change_taken_as_resolved": "26%"}, "refractive index": {"bar": "missed, with an error in a change of 4.1% among films, against a bar of 3.5% and 19% for predicting no change", "least_change_taken_as_resolved": "7%"}, "dielectric constant κ": {"bar": "missed, with an error in a change of 37% (45% among films), against a bar of 15% and 90% for predicting no change", "least_change_taken_as_resolved": "57%"}, "mean bond length": {"bar": "missed, with an error in a change of 2.7% among films, against a bar of 2% and 22% for predicting no change", "least_change_taken_as_resolved": "4%"}, "mean coordination number": {"bar": "missed, with an error in a change of 13% (15% among films), against a bar of 10% and 69% for predicting no change", "least_change_taken_as_resolved": "17%"}}}, "atoms_in_the_cell": {"Al": 3, "In": 31, "O": 61, "Sn": 5}, "density_g_per_cm3": 6.459, "mean_coordination": 5.487, "mean_bond_length_angstrom": 2.124, "formation_energy_ev_per_atom": -1.884, "static_dielectric_constant": 14.296, "refractive_index": 2.129, "electronic_dielectric_constant": 4.257, "hse06_gap_between_levels_at_gamma_ev": 2.101, "failures": ["It gave no elastic constants. They came out unstable, which this method's noise can cause."], "structure_from_the_learned_potential": {"cubic_cell_side_angstrom": 11.042, "positions_angstrom": {"Al": [[0.241, 2.622, 8.268], [8.834, 2.24, 4.671], [0.164, 10.89, 8.237]], "In": [[9.744, 6.0, 1.816], [0.341, 0.283, 4.65], [6.259, 9.037, 3.208], [0.64, 7.516, 9.847], [2.38, 3.186, 4.514], [5.668, 0.112, 0.449], [9.836, 4.781, 10.158], [8.328, 4.172, 7.174], [4.91, 4.985, 10.227], [8.88, 1.741, 10.01], [4.388, 3.254, 1.769], [7.013, 4.963, 4.17], [3.502, 6.294, 4.239], [6.336, 7.226, 6.076], [3.797, 9.437, 5.264], [3.604, 7.744, 8.316], [0.599, 5.448, 6.921], [7.156, 7.704, 10.998], [1.893, 5.421, 1.45], [1.154, 8.688, 3.045], [5.302, 1.673, 4.522], [2.332, 2.373, 10.319], [6.196, 9.818, 8.514], [9.063, 7.683, 7.883], [9.27, 8.03, 4.589], [4.342, 4.232, 7.013], [8.7, 10.789, 2.081], [2.958, 0.268, 2.163], [3.838, 8.349, 0.711], [2.898, 0.766, 7.336], [7.52, 3.054, 1.692]], "O": [[0.31, 6.001, 0.257], [0.966, 0.404, 6.721], [3.785, 2.279, 5.937], [6.855, 1.13, 9.996], [7.4, 9.123, 1.454], [5.165, 8.539, 7.164], [8.365, 3.579, 9.125], [3.145, 4.576, 3.071], [4.656, 0.386, 8.266], [2.009, 2.415, 8.229], [0.347, 3.353, 9.873], [4.668, 9.895, 2.005], [5.287, 6.777, 0.3], [8.051, 8.859, 6.324], [7.205, 0.336, 7.525], [2.696, 7.715, 10.147], [5.227, 5.445, 5.377], [8.577, 6.201, 0.085], [9.61, 0.405, 0.32], [10.594, 3.726, 7.096], [5.263, 9.441, 10.359], [8.585, 3.902, 5.149], [5.944, 3.352, 3.294], [7.425, 7.077, 4.216], [1.685, 7.047, 7.743], [2.684, 9.486, 7.076], [3.108, 4.192, 0.249], [10.486, 7.456, 3.003], [0.254, 4.472, 2.402], [2.423, 4.826, 5.873], [3.902, 1.387, 0.525], [5.947, 3.73, 0.485], [7.686, 8.52, 9.179], [10.612, 8.848, 10.906], [6.948, 0.986, 1.808], [4.52, 3.204, 8.983], [10.788, 9.183, 7.965], [9.381, 3.148, 0.599], [10.378, 6.223, 8.698], [3.641, 1.892, 3.242], [9.196, 1.943, 2.966], [8.138, 9.859, 3.911], [5.552, 10.57, 4.883], [6.339, 3.248, 6.98], [7.756, 6.156, 7.155], [4.9, 7.922, 4.341], [10.476, 7.03, 6.117], [7.259, 1.512, 4.886], [2.682, 7.204, 2.264], [0.703, 2.19, 3.898], [10.97, 9.323, 4.952], [10.841, 10.496, 2.493], [2.191, 7.8, 4.925], [8.214, 4.827, 2.531], [2.044, 9.682, 1.227], [1.204, 1.501, 1.067], [9.542, 0.848, 5.517], [4.544, 5.865, 8.349], [1.247, 0.059, 9.642], [10.148, 1.241, 8.438], [2.325, 10.44, 4.026]], "Sn": [[0.386, 10.557, 0.379], [5.969, 1.905, 8.394], [0.953, 8.469, 6.448], [10.83, 2.596, 2.017], [7.772, 10.795, 5.703]]}}, "structure_relaxed_by_dft": {"cubic_cell_side_angstrom": 11.023, "positions_angstrom": {"Al": [[0.239, 2.622, 8.248], [8.828, 2.242, 4.66], [0.166, 10.865, 8.215]], "In": [[9.73, 5.997, 1.806], [0.346, 0.279, 4.637], [6.25, 9.026, 3.209], [0.633, 7.48, 9.831], [2.372, 3.182, 4.506], [5.654, 0.088, 0.457], [9.798, 4.759, 10.136], [8.309, 4.166, 7.151], [4.898, 4.985, 10.211], [8.853, 1.705, 9.982], [4.383, 3.245, 1.766], [6.999, 4.965, 4.145], [3.497, 6.278, 4.239], [6.32, 7.214, 6.07], [3.793, 9.423, 5.265], [3.605, 7.744, 8.333], [0.594, 5.436, 6.914], [7.148, 7.697, 10.975], [1.887, 5.416, 1.453], [1.164, 8.67, 3.043], [5.296, 1.68, 4.525], [2.339, 2.385, 10.301], [6.188, 9.821, 8.495], [9.044, 7.678, 7.877], [9.258, 8.018, 4.585], [4.326, 4.231, 7.003], [8.686, 10.78, 2.081], [2.951, 0.272, 2.16], [3.83, 8.327, 0.722], [2.896, 0.765, 7.33], [7.504, 3.044, 1.682]], "O": [[0.3, 5.971, 0.256], [0.968, 0.4, 6.704], [3.775, 2.279, 5.931], [6.829, 1.105, 9.99], [7.368, 9.134, 1.435], [5.153, 8.53, 7.156], [8.32, 3.542, 9.096], [3.139, 4.568, 3.064], [4.674, 0.399, 8.214], [2.009, 2.415, 8.213], [0.348, 3.362, 9.845], [4.655, 9.879, 2.014], [5.288, 6.763, 0.324], [8.028, 8.846, 6.319], [7.231, 0.358, 7.523], [2.69, 7.652, 10.159], [5.214, 5.434, 5.37], [8.56, 6.2, 0.064], [9.588, 0.374, 0.304], [10.564, 3.712, 7.069], [5.211, 9.414, 10.316], [8.57, 3.904, 5.127], [5.932, 3.354, 3.285], [7.413, 7.072, 4.196], [1.69, 7.03, 7.744], [2.681, 9.476, 7.08], [3.1, 4.191, 0.248], [10.476, 7.447, 2.996], [0.251, 4.469, 2.418], [2.418, 4.825, 5.863], [3.894, 1.381, 0.516], [5.939, 3.728, 0.475], [7.684, 8.541, 9.173], [10.599, 8.809, 10.909], [6.927, 0.982, 1.814], [4.507, 3.199, 8.973], [10.76, 9.164, 7.953], [9.368, 3.126, 0.583], [10.346, 6.194, 8.675], [3.633, 1.89, 3.242], [9.18, 1.939, 2.954], [8.133, 9.844, 3.905], [5.549, 10.557, 4.889], [6.322, 3.252, 6.951], [7.739, 6.15, 7.155], [4.89, 7.907, 4.336], [10.46, 7.013, 6.106], [7.254, 1.514, 4.865], [2.679, 7.192, 2.274], [0.7, 2.187, 3.887], [10.953, 9.305, 4.949], [10.83, 10.484, 2.489], [2.193, 7.783, 4.927], [8.204, 4.823, 2.511], [2.05, 9.663, 1.218], [1.204, 1.506, 1.054], [9.534, 0.853, 5.509], [4.541, 5.867, 8.336], [1.249, 0.041, 9.62], [10.142, 1.235, 8.426], [2.324, 10.418, 4.021]], "Sn": [[0.387, 10.526, 0.379], [5.977, 1.924, 8.386], [0.958, 8.449, 6.441], [10.816, 2.597, 2.008], [7.764, 10.786, 5.696]]}}, "run_times": ["r²SCAN response to a field in our DFT code, 4 runs (97 to 100 atoms): 26 to 32 s each on one H100."]}